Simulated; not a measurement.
{"formula": "C", "space_group": "R-3m", "property": "barrier to an atom's migration", "of": {"atom": "C", "mechanism": "interstitial", "path": "the easiest"}, "method": {"name": "a search for hops in the learned potential PET-MAD, which gave no path to be calculated in r²SCAN+rVV10", "program": "UPET 0.3.1 and ASE 3.30", "known_error": "For self-interstitials in our tests, plain r²SCAN was within 0.06 eV of the measured barrier in four pure metals, and 0.8 eV above it in platinum."}, "notes": ["Within one search, any second potential only recalculates the energies, with no atom moved, and its figures aren't given here."], "caution": "The crystal's structure or ground state is in some doubt; see the notes after the results.", "structure": {"cell": {"a": 2.455, "c": 10.049}, "sites": [["C", "6c", 0, 0, 0.1667]], "relaxed_in": "r²SCAN+rVV10", "starting_structure": "a measured one from the Crystallography Open Database"}, "values": {"barrier_eV": null}, "ground_state": {"method": "r²SCAN+rVV10", "program": "dft", "energy_above_hull_meV_per_atom": 0, "magnetic_order": "none"}, "notes_on_the_results": {"notes": ["No barrier is given, since in the learned potential PET-MAD the atoms round the interstitial rearrange too far for it to be followed from site to site. That rests on structures that the potential relaxed and DFT didn't.", "The remaining notes are on the crystal's structure and ground state.", "The ground state's bands, in r²SCAN+rVV10, touch or overlap only slightly, and that functional can close a real gap."]}, "run_times": {"this_property": ["The learned potential PET-MAD, relaxations and nudged elastic bands for an interstitial's hops, unfinished (65 atoms): 52 s on 16 vCPUs (Intel Xeon)."]}}